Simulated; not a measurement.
{"film": "amorphous In₂O₃", "defect": "two added H, from a split H₂", "method": "Plane-wave PAW DFT in VASP 6.6.1, with the potentials In_d, Ga_d_GW, Zn, O and H, at 450 eV, in a periodic amorphous cell of about 72 metal atoms, made self-consistent at the one k-point (¼, ¼, ¼). Each run begins with a rough one in PBEsol, which in a charged cell gives a BRMIX warning, as it starts from neutral atoms. Every run is a single point at a structure that r²SCAN relaxed in our DFT code, in a cell that a learned potential had quenched. A defect's structure is a minimum from a search about one site. It needn't be the lowest there, nor its charge the stable one. The cell has one defect for about 100 O, and a uniform background cancels any charge. Its O are matched to the perfect film's by the least movement, which also names any vacant site, and a distance from the defect is from the nearest of that site and its H. r²SCAN and LAK are meta-GGAs, and HSE06 is a screened hybrid. A shift is a core electron's binding energy, as XPS sees it, less its element's mean in the perfect cell. An initial-state shift has no hole, and is that of the depth of r²SCAN's 1s level, for the metals too. A shift with the hole comes from the cost in total energy of taking an electron from one atom's O 1s, In 3d, Ga 2p or Zn 2p shell and out of the cell, while the valence electrons relax, without spin, and the atoms and the other core electrons are held. That cost less the 1s level's depth is set against its mean over eight O, or two atoms of that metal, drawn at random from the perfect cell, and the difference is added to the initial-state shift. A defect's cell is aligned with the perfect one on the levels of the half of the atoms that lie furthest from the defect. The atoms described are any hydroxyl's O, the nearest metal to any H on metal and, where electrons are trapped, the nearby metal or pair of metals whose spheres gain most s electrons in r²SCAN. Beside an H, those must also match the metals that hold the electrons in our DFT code. If that leaves no O or no metal, the most changed one is added, which is that within 4 Å whose 1s level the defect moves most, up or down. In, Ga and Zn count as bonded to O within 2.65, 2.35 and 2.5 Å, and to H within 2.45, 2.2 and 2.25, and H to O within 1.3.", "film's_making": "The film is modelled by 7 cubic, periodic and stoichiometric cells of 180 atoms, with no surface and no hydrogen of their own. A learned potential cooled each from a melt, at 30 K/ps from 1,900 to 700 K, at no pressure. Most compositions were cooled more slowly, but those like this one then tend to crystallise. 5 more of this film's cells were dropped for beginning to crystallise. r²SCAN relaxed the cells to zero pressure, though a cube keeps a shear stress of about 1 GPa, and aged them: it put a vacancy (neutral, and +2) or a proton at each O, or a hydride beside each metal atom, relaxed, undid that and relaxed again, and kept any form that was over 0.04 eV lower with no O–O or metal–metal bond. A wider search can still find lower ones. A sputtered or ALD film isn't made so, and its structure may differ.", "known_errors": "An initial-state shift can have the wrong sign beside a defect: in our first 450 or so defects, r²SCAN's hole added 0.4 to 1.0 eV at a hydroxyl, and took 0.3 to 1.0 eV from a metal with trapped electrons, 0.2 ± 0.1 from a hydride's metal and 0.1 ± 0.2 from an O beside a vacancy. Beside a charged defect that was alone, with no free carriers, the shifts would be roughly 0.2 eV higher for each positive charge and lower for each negative one, which can be 100% of them, and that isn't added. The few drawn atoms leave the zero of the shifts with a hole unsure by about 0.04 eV, or 8% of a shift of 0.5 eV. In five defects' cells, a cutoff of 600 eV or four k-points moved r²SCAN's shifts by at most 0.01 eV, or 2% of their mean size. Between gases, such shifts were within about 5% of those of PySCF with all electrons, though each metal had only two or three gases. No larger cell was tried, and no second code has repeated a film.", "lab_check": "Against hydroxyls' measured O 1s shifts in eight crystalline hydroxides and oxyhydroxides, r²SCAN's were 14% (0.16 eV) off on average, mostly too small, which passes our bar of 25%. LAK's and HSE06's were 12% off. In amorphous InGaZnO₄, ZnGa₂O₄ and ZnAl₂O₄, seven separations of O 1s from a metal's line, less the same in that metal's own oxide, were 92% (0.23 eV) off in r²SCAN, which misses that bar, though the sources themselves scatter by 0.1 to 0.3 eV. The shifts of metal–metal bonds in GaSe and InSe had the right sign and were 33% too small, but are too few for a test. No shift at a vacancy or a hydride was checked.", "series": "XPS shifts: split H₂ molecules in amorphous In₂O₃", "cell": {"name": "cell 4, site 80", "atoms_with_no_defect": "In72 O108", "side_Å": 13.44, "film's_density_g/cm³": 6.77}, "charge": "0", "hydrogen_is": "one H on metal and a hydroxyl", "atoms_within_4_Å_of_the_defect_or_described_below,_by_their_numbers_in_this_cell,_xyz_in_Å": "H 180: 0.00 0.00 0.00; H 181: -0.12 0.15 -1.63; O 147: 0.80 -0.28 0.47; In 34: -0.92 1.56 -2.25; O 173: 2.11 -0.65 -2.70; In 63: 2.06 -1.60 -0.84; O 159: -2.80 0.88 -1.24; O 120: 0.56 1.65 -3.94; In 53: 2.47 1.19 0.74; In 25: 0.93 -1.31 2.41; O 76: -1.98 -0.26 -3.88; O 88: -2.44 -1.54 1.07; O 104: -0.67 -0.03 3.04; O 119: 2.07 2.43 -1.08; O 139: -1.05 3.11 -0.71; In 16: 2.58 1.37 -2.95; In 10: -3.05 -1.15 -0.97; In 21: -0.31 0.02 -4.96; O 80: -2.19 -2.55 -2.26; O 163: 1.39 2.68 1.71; O 86: 3.53 -0.35 -0.09; In 66: -2.76 2.23 0.41; O 90: 2.32 -2.50 1.15; In 48: 0.00 1.97 3.07; O 112: 0.92 -3.34 -1.24; O 103: 2.71 -0.14 2.61; O 82: -0.18 -3.07 2.20; O 125: -2.49 2.59 -3.30; O 145: -1.76 2.72 2.18", "about_this_form": ["The film doesn't go back once this defect is undone, so its changes include a lasting rearrangement."], "atoms": [{"line": "O 1s of atom 147", "is": "a hydroxyl's O", "neighbours_(and_how_many_O_each_metal_has)": "In at 2.21 Å (6 O), In at 2.24 Å (6 O), In at 2.25 Å (6 O); H at 0.969 Å", "from_the_defect_Å": 0.97, "in_the_perfect_film": "In at 2.12 Å (6 O), In at 2.12 Å (6 O), In at 2.13 Å (6 O)", "moved_from_there_Å": 0.23, "initial-state_shift_in_r²SCAN_eV": 1.17, "of_which_the_change_from_the_perfect_film_eV": 1.37, "shift_with_the_hole_eV": {"r²SCAN": 1.9, "LAK": 2.03, "HSE06": 1.92}}, {"line": "In 3d of atom 34", "is": "the nearest metal to an H on metal", "neighbours": "O at 2.15, 2.18, 2.24 and 2.25 Å; H at 1.74 Å; nearest metal In at 3.18 Å", "from_the_defect_Å": 1.74, "in_the_perfect_film": "O at 2.13, 2.15, 2.15, 2.16 and 2.17 Å; nearest metal In at 3.14 Å", "moved_from_there_Å": 0.22, "initial-state_shift_in_r²SCAN_eV": 0.33, "of_which_the_change_from_the_perfect_film_eV": 0.01, "shift_with_the_hole_eV": {"r²SCAN": 0.17, "LAK": 0.16, "HSE06": 0.14}}], "other_atoms_within_4_Å": {"columns": "the atom (and its neighbours), its distance from the defect in Å, its initial-state shift in r²SCAN, and the change in that from the perfect film, in eV", "rows": ["O 173 (In3, was In4) 2.60 -0.16 -0.21", "In 63 (6 O) 2.74 -0.20 -0.09", "O 159 (In4, was In3) 2.81 -0.04 0.07", "O 120 (In4) 2.84 0.65 0.14", "In 53 (6 O) 2.84 -0.13 -0.06", "In 25 (6 O) 2.90 0.07 -0.06", "O 76 (In3) 2.95 -0.34 0.12", "O 88 (In3) 3.08 -0.16 0.10", "O 104 (In4) 3.11 0.24 -0.06", "O 119 (In4) 3.21 -0.03 0.15", "O 139 (In4) 3.23 0.35 0.04", "In 16 (6 O) 3.24 0.12 -0.16", "In 10 (5 O) 3.28 -0.05 -0.17", "In 21 (4 O, was 5 O) 3.34 0.60 0.03", "O 80 (In3) 3.46 0.12 -0.13", "O 163 (In4) 3.47 0.42 0.09", "O 86 (In4) 3.54 -0.17 -0.39", "In 66 (5 O) 3.57 -0.01 0.10", "O 90 (In4) 3.60 0.13 -0.01", "In 48 (5 O) 3.65 0.16 0.02", "O 112 (In4) 3.66 0.42 0.06", "O 103 (In4) 3.77 0.33 -0.04", "O 82 (In4) 3.78 0.31 -0.12", "O 125 (In4) 3.79 0.14 0.11", "O 145 (In3) 3.90 -0.22 -0.04"]}, "initial-state_shifts_in_r²SCAN_of_the_cell's_107_O_other_than_a_hydroxyl's": {"mean_change_from_the_perfect_film_of_the_17_within_4_Å_eV": -0.01, "greatest_eV": {"here": 0.65, "at_the_same_sites_in_the_perfect_film": 0.6}, "number_over_+0.8_eV": {"here": 0, "at_the_same_sites_in_the_perfect_film": 0}}, "mean_seconds_for_one_hole_on_16_vCPUs,_with_the_last_two_starting_from_r²SCAN's_orbitals": {"the start in PBEsol": 269, "r²SCAN": 489, "LAK": 704, "HSE06": 2765}, "run_times": ["r²SCAN ground state, with core levels and field gradients, in VASP, 2 runs (180 to 182 atoms): 351 to 721 s each on 16 vCPUs (AMD EPYC).", "single points with a core hole in r²SCAN, then LAK, then HSE06, in VASP, 2 runs (182 atoms): 4,098 to 4,360 s each on 16 vCPUs (AMD EPYC, Intel Xeon).", "LAK ground state, with core levels and field gradients, in VASP (182 atoms): 754 s on 16 vCPUs (Intel Xeon).", "HSE06 ground state, with core levels and field gradients, in VASP (182 atoms): 2,417 s on 16 vCPUs (AMD EPYC)."]}